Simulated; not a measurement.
{"series": "A molecule breaks one of a surface atom's bonds (the etchant: HF; the proton's relay: none; the surface: Si(100)-(2×1), with one F on each dimer atom; the site: 1; the atom's end groups: F; the atom's bonds to the solid: 3; the strain, in %: 2; the kind of bond: one to the solid)", "what_changes": "the bond", "about": "These values are gathered from the members' own records, and the series may have further members that aren't given here. A pair of members is compared in the methods that have both. The methods disagree on it if two put it in opposite orders, each by more than any stated margin, and it's otherwise too close to tell if one is within that margin. Signs are counted likewise. A percentage is null where the mean size is within the margin. Agreement between methods doesn't show that they're right.", "quantities": [{"quantity": "the barrier from the lowest earlier minimum on the surface to the saddle, in eV", "methods_and_checks": ["Plane-wave PAW DFT on slabs in VASP 6.6.1, with no zero-point terms. A learned potential proposed the structures, r²SCAN+rVV10 converged them, and any other method is a single point on those. Where 17 saddles from the same search were set against experiments, mostly for small molecules on silicon and metals, r²SCAN+rVV10's energy from the gas was off by 0.38 eV on average (70% of their mean size), and too low in 16. Against seven measured activation energies of eliminations from silanes, halodisilanes and germanes in the gas, r²SCAN+rVV10 with zero-point terms was off by 0.18 eV on average (8%), and missed our mark on the changes between like reactions (0.28 eV off, or about 100% of their mean size). On those molecules ωB97M-V (7%) and CCSD(T) (5%) met our marks. The highest step of one atom's removal didn't predict the measured activation energies of eight whole etches of Si and SiO₂, and missed our mark. Three of those, all by halogens or their atoms, had a stage for which no path to a stable product was found, and the other five were off by 0.8 eV on average (about 80%). These checks, and any counts of repeated searches, are from calculations in our DFT code, another code. The quickest 26 of 28 steps that were searched afresh in both codes had the same sort of outcome, though in one a search found only a part of the path. Their r²SCAN+rVV10 barriers and other energies differed by a mean 0.018 eV (under 2%), and by at most 0.05 eV but for two reaction energies (0.13 and 0.28 eV), whose searches probably found different products. The other 2 weren't compared. RPBE has no dispersion term, so can put a state that dispersion binds, as it does a large adsorbed molecule, far too high. The methods' agreement is therefore also counted without it. A value “on a cluster” is a hybrid's on the slab, corrected to the named method on a cluster that is cut from it, and so isn't independent of that hybrid's."], "members": [{"member": "to *Si (a back bond)", "r²SCAN+rVV10": 1.5, "HSE06-D3(BJ)": 1.61, "rev-vdW-DF2": 1.44, "RPBE": 1.5, "ωB97M-V on a cluster": 1.65}, {"member": "to *SiF (a dimer bond)", "r²SCAN+rVV10": 1.54, "HSE06-D3(BJ)": 1.58, "rev-vdW-DF2": 1.45, "RPBE": 1.51, "ωB97M-V on a cluster": 1.6}], "agreement": {"margin": 0.03, "all methods but RPBE and ωB97M-V on a cluster": {"on_each_member's_sign": {"agree": 2, "disagree": 0}, "on_each_pair's_order": {"agree": 0, "disagree": 0, "too_close_to_tell": 1}}, "all methods": {"on_each_member's_sign": {"agree": 2, "disagree": 0}, "on_each_pair's_order": {"agree": 0, "disagree": 1}}, "HSE06-D3(BJ) against r²SCAN+rVV10": {"on_each_member's_sign": {"agree": 2, "disagree": 0}, "on_each_pair's_order": {"agree": 0, "disagree": 0, "too_close_to_tell": 1}, "mean_difference": 0.075, "mean_absolute_difference_as_percent_of_the_mean_size": 4.9, "mean_absolute_difference_in_changes_between_members_as_percent_of_their_mean_size": 175.0}, "rev-vdW-DF2 against r²SCAN+rVV10": {"on_each_member's_sign": {"agree": 2, "disagree": 0}, "on_each_pair's_order": {"agree": 0, "disagree": 0, "too_close_to_tell": 1}, "mean_difference": -0.075, "mean_absolute_difference_as_percent_of_the_mean_size": 4.9, "mean_absolute_difference_in_changes_between_members_as_percent_of_their_mean_size": 75.0}, "RPBE against r²SCAN+rVV10": {"on_each_member's_sign": {"agree": 2, "disagree": 0}, "on_each_pair's_order": {"agree": 0, "disagree": 0, "too_close_to_tell": 1}, "mean_difference": -0.015, "mean_absolute_difference_as_percent_of_the_mean_size": 1.0, "mean_absolute_difference_in_changes_between_members_as_percent_of_their_mean_size": 75.0}, "ωB97M-V on a cluster against r²SCAN+rVV10": {"on_each_member's_sign": {"agree": 2, "disagree": 0}, "on_each_pair's_order": {"agree": 0, "disagree": 1}, "mean_difference": 0.105, "mean_absolute_difference_as_percent_of_the_mean_size": 6.9, "mean_absolute_difference_in_changes_between_members_as_percent_of_their_mean_size": 225.0}}}, {"quantity": "the largest rise on the whole way from the reactants to the products, any desorption included, in eV", "methods_and_checks": ["Plane-wave PAW DFT on slabs in VASP 6.6.1, with no zero-point terms. A learned potential proposed the structures, r²SCAN+rVV10 converged them, and any other method is a single point on those. Where 17 saddles from the same search were set against experiments, mostly for small molecules on silicon and metals, r²SCAN+rVV10's energy from the gas was off by 0.38 eV on average (70% of their mean size), and too low in 16. Against seven measured activation energies of eliminations from silanes, halodisilanes and germanes in the gas, r²SCAN+rVV10 with zero-point terms was off by 0.18 eV on average (8%), and missed our mark on the changes between like reactions (0.28 eV off, or about 100% of their mean size). On those molecules ωB97M-V (7%) and CCSD(T) (5%) met our marks. The highest step of one atom's removal didn't predict the measured activation energies of eight whole etches of Si and SiO₂, and missed our mark. Three of those, all by halogens or their atoms, had a stage for which no path to a stable product was found, and the other five were off by 0.8 eV on average (about 80%). These checks, and any counts of repeated searches, are from calculations in our DFT code, another code. The quickest 26 of 28 steps that were searched afresh in both codes had the same sort of outcome, though in one a search found only a part of the path. Their r²SCAN+rVV10 barriers and other energies differed by a mean 0.018 eV (under 2%), and by at most 0.05 eV but for two reaction energies (0.13 and 0.28 eV), whose searches probably found different products. The other 2 weren't compared. RPBE has no dispersion term, so can put a state that dispersion binds, as it does a large adsorbed molecule, far too high. The methods' agreement is therefore also counted without it. A value “on a cluster” is a hybrid's on the slab, corrected to the named method on a cluster that is cut from it, and so isn't independent of that hybrid's."], "members": [{"member": "to *Si (a back bond)", "r²SCAN+rVV10": 1.5, "HSE06-D3(BJ)": 1.61, "rev-vdW-DF2": 1.44, "RPBE": 1.5, "ωB97M-V on a cluster": 1.65}, {"member": "to *SiF (a dimer bond)", "r²SCAN+rVV10": 1.54, "HSE06-D3(BJ)": 1.58, "rev-vdW-DF2": 1.45, "RPBE": 1.51, "ωB97M-V on a cluster": 1.6}], "agreement": {"margin": 0.03, "all methods but RPBE and ωB97M-V on a cluster": {"on_each_member's_sign": {"agree": 2, "disagree": 0}, "on_each_pair's_order": {"agree": 0, "disagree": 0, "too_close_to_tell": 1}}, "all methods": {"on_each_member's_sign": {"agree": 2, "disagree": 0}, "on_each_pair's_order": {"agree": 0, "disagree": 1}}, "HSE06-D3(BJ) against r²SCAN+rVV10": {"on_each_member's_sign": {"agree": 2, "disagree": 0}, "on_each_pair's_order": {"agree": 0, "disagree": 0, "too_close_to_tell": 1}, "mean_difference": 0.075, "mean_absolute_difference_as_percent_of_the_mean_size": 4.9, "mean_absolute_difference_in_changes_between_members_as_percent_of_their_mean_size": 175.0}, "rev-vdW-DF2 against r²SCAN+rVV10": {"on_each_member's_sign": {"agree": 2, "disagree": 0}, "on_each_pair's_order": {"agree": 0, "disagree": 0, "too_close_to_tell": 1}, "mean_difference": -0.075, "mean_absolute_difference_as_percent_of_the_mean_size": 4.9, "mean_absolute_difference_in_changes_between_members_as_percent_of_their_mean_size": 75.0}, "RPBE against r²SCAN+rVV10": {"on_each_member's_sign": {"agree": 2, "disagree": 0}, "on_each_pair's_order": {"agree": 0, "disagree": 0, "too_close_to_tell": 1}, "mean_difference": -0.015, "mean_absolute_difference_as_percent_of_the_mean_size": 1.0, "mean_absolute_difference_in_changes_between_members_as_percent_of_their_mean_size": 75.0}, "ωB97M-V on a cluster against r²SCAN+rVV10": {"on_each_member's_sign": {"agree": 2, "disagree": 0}, "on_each_pair's_order": {"agree": 0, "disagree": 1}, "mean_difference": 0.105, "mean_absolute_difference_as_percent_of_the_mean_size": 6.9, "mean_absolute_difference_in_changes_between_members_as_percent_of_their_mean_size": 225.0}}}, {"quantity": "the saddle's energy from the gas, in eV", "methods_and_checks": ["Plane-wave PAW DFT on slabs in VASP 6.6.1, with no zero-point terms. A learned potential proposed the structures, r²SCAN+rVV10 converged them, and any other method is a single point on those. Where 17 saddles from the same search were set against experiments, mostly for small molecules on silicon and metals, r²SCAN+rVV10's energy from the gas was off by 0.38 eV on average (70% of their mean size), and too low in 16. Against seven measured activation energies of eliminations from silanes, halodisilanes and germanes in the gas, r²SCAN+rVV10 with zero-point terms was off by 0.18 eV on average (8%), and missed our mark on the changes between like reactions (0.28 eV off, or about 100% of their mean size). On those molecules ωB97M-V (7%) and CCSD(T) (5%) met our marks. The highest step of one atom's removal didn't predict the measured activation energies of eight whole etches of Si and SiO₂, and missed our mark. Three of those, all by halogens or their atoms, had a stage for which no path to a stable product was found, and the other five were off by 0.8 eV on average (about 80%). These checks, and any counts of repeated searches, are from calculations in our DFT code, another code. The quickest 26 of 28 steps that were searched afresh in both codes had the same sort of outcome, though in one a search found only a part of the path. Their r²SCAN+rVV10 barriers and other energies differed by a mean 0.018 eV (under 2%), and by at most 0.05 eV but for two reaction energies (0.13 and 0.28 eV), whose searches probably found different products. The other 2 weren't compared. RPBE has no dispersion term, so can put a state that dispersion binds, as it does a large adsorbed molecule, far too high. The methods' agreement is therefore also counted without it. A value “on a cluster” is a hybrid's on the slab, corrected to the named method on a cluster that is cut from it, and so isn't independent of that hybrid's."], "members": [{"member": "to *Si (a back bond)", "r²SCAN+rVV10": 1.08, "HSE06-D3(BJ)": 1.28, "rev-vdW-DF2": 1.08, "RPBE": 1.46, "ωB97M-V on a cluster": 1.29}, {"member": "to *SiF (a dimer bond)", "r²SCAN+rVV10": 1.11, "HSE06-D3(BJ)": 1.25, "rev-vdW-DF2": 1.08, "RPBE": 1.47, "ωB97M-V on a cluster": 1.25}], "agreement": {"margin": 0.03, "all methods but RPBE and ωB97M-V on a cluster": {"on_each_member's_sign": {"agree": 2, "disagree": 0}, "on_each_pair's_order": {"agree": 0, "disagree": 0, "too_close_to_tell": 1}}, "all methods": {"on_each_member's_sign": {"agree": 2, "disagree": 0}, "on_each_pair's_order": {"agree": 0, "disagree": 0, "too_close_to_tell": 1}}, "HSE06-D3(BJ) against r²SCAN+rVV10": {"on_each_member's_sign": {"agree": 2, "disagree": 0}, "on_each_pair's_order": {"agree": 0, "disagree": 0, "too_close_to_tell": 1}, "mean_difference": 0.17, "mean_absolute_difference_as_percent_of_the_mean_size": 15.5, "mean_absolute_difference_in_changes_between_members_as_percent_of_their_mean_size": 200.0}, "rev-vdW-DF2 against r²SCAN+rVV10": {"on_each_member's_sign": {"agree": 2, "disagree": 0}, "on_each_pair's_order": {"agree": 0, "disagree": 0, "too_close_to_tell": 1}, "mean_difference": -0.015, "mean_absolute_difference_as_percent_of_the_mean_size": 1.4, "mean_absolute_difference_in_changes_between_members_as_percent_of_their_mean_size": 100.0}, "RPBE against r²SCAN+rVV10": {"on_each_member's_sign": {"agree": 2, "disagree": 0}, "on_each_pair's_order": {"agree": 0, "disagree": 0, "too_close_to_tell": 1}, "mean_difference": 0.37, "mean_absolute_difference_as_percent_of_the_mean_size": 33.8, "mean_absolute_difference_in_changes_between_members_as_percent_of_their_mean_size": 66.7}, "ωB97M-V on a cluster against r²SCAN+rVV10": {"on_each_member's_sign": {"agree": 2, "disagree": 0}, "on_each_pair's_order": {"agree": 0, "disagree": 0, "too_close_to_tell": 1}, "mean_difference": 0.175, "mean_absolute_difference_as_percent_of_the_mean_size": 16.0, "mean_absolute_difference_in_changes_between_members_as_percent_of_their_mean_size": 233.3}}}, {"quantity": "the adsorption energy, in eV", "methods_and_checks": ["Plane-wave PAW DFT on slabs in VASP 6.6.1, with no zero-point terms. A learned potential proposed the structures, r²SCAN+rVV10 converged them, and any other method is a single point on those. Where 17 saddles from the same search were set against experiments, mostly for small molecules on silicon and metals, r²SCAN+rVV10's energy from the gas was off by 0.38 eV on average (70% of their mean size), and too low in 16. Against seven measured activation energies of eliminations from silanes, halodisilanes and germanes in the gas, r²SCAN+rVV10 with zero-point terms was off by 0.18 eV on average (8%), and missed our mark on the changes between like reactions (0.28 eV off, or about 100% of their mean size). On those molecules ωB97M-V (7%) and CCSD(T) (5%) met our marks. The highest step of one atom's removal didn't predict the measured activation energies of eight whole etches of Si and SiO₂, and missed our mark. Three of those, all by halogens or their atoms, had a stage for which no path to a stable product was found, and the other five were off by 0.8 eV on average (about 80%). These checks, and any counts of repeated searches, are from calculations in our DFT code, another code. The quickest 26 of 28 steps that were searched afresh in both codes had the same sort of outcome, though in one a search found only a part of the path. Their r²SCAN+rVV10 barriers and other energies differed by a mean 0.018 eV (under 2%), and by at most 0.05 eV but for two reaction energies (0.13 and 0.28 eV), whose searches probably found different products. The other 2 weren't compared. RPBE has no dispersion term, so can put a state that dispersion binds, as it does a large adsorbed molecule, far too high. The methods' agreement is therefore also counted without it. A value “on a cluster” is a hybrid's on the slab, corrected to the named method on a cluster that is cut from it, and so isn't independent of that hybrid's."], "members": [{"member": "to *Si (a back bond)", "r²SCAN+rVV10": -0.43, "HSE06-D3(BJ)": -0.33, "rev-vdW-DF2": -0.37, "RPBE": -0.04, "ωB97M-V on a cluster": -0.36}, {"member": "to *SiF (a dimer bond)", "r²SCAN+rVV10": -0.43, "HSE06-D3(BJ)": -0.33, "rev-vdW-DF2": -0.37, "RPBE": -0.04, "ωB97M-V on a cluster": -0.35}], "agreement": {"margin": 0.03, "all methods but RPBE and ωB97M-V on a cluster": {"on_each_member's_sign": {"agree": 2, "disagree": 0}, "on_each_pair's_order": {"agree": 0, "disagree": 0, "too_close_to_tell": 1}}, "all methods": {"on_each_member's_sign": {"agree": 2, "disagree": 0}, "on_each_pair's_order": {"agree": 0, "disagree": 0, "too_close_to_tell": 1}}, "HSE06-D3(BJ) against r²SCAN+rVV10": {"on_each_member's_sign": {"agree": 2, "disagree": 0}, "on_each_pair's_order": {"agree": 0, "disagree": 0, "too_close_to_tell": 1}, "mean_difference": 0.1, "mean_absolute_difference_as_percent_of_the_mean_size": 23.3, "mean_absolute_difference_in_changes_between_members_as_percent_of_their_mean_size": null}, "rev-vdW-DF2 against r²SCAN+rVV10": {"on_each_member's_sign": {"agree": 2, "disagree": 0}, "on_each_pair's_order": {"agree": 0, "disagree": 0, "too_close_to_tell": 1}, "mean_difference": 0.06, "mean_absolute_difference_as_percent_of_the_mean_size": 14.0, "mean_absolute_difference_in_changes_between_members_as_percent_of_their_mean_size": null}, "RPBE against r²SCAN+rVV10": {"on_each_member's_sign": {"agree": 2, "disagree": 0}, "on_each_pair's_order": {"agree": 0, "disagree": 0, "too_close_to_tell": 1}, "mean_difference": 0.39, "mean_absolute_difference_as_percent_of_the_mean_size": 90.7, "mean_absolute_difference_in_changes_between_members_as_percent_of_their_mean_size": null}, "ωB97M-V on a cluster against r²SCAN+rVV10": {"on_each_member's_sign": {"agree": 2, "disagree": 0}, "on_each_pair's_order": {"agree": 0, "disagree": 0, "too_close_to_tell": 1}, "mean_difference": 0.075, "mean_absolute_difference_as_percent_of_the_mean_size": 17.4, "mean_absolute_difference_in_changes_between_members_as_percent_of_their_mean_size": null}}}, {"quantity": "the reaction energy, in eV", "methods_and_checks": ["Plane-wave PAW DFT on slabs in VASP 6.6.1, with no zero-point terms. A learned potential proposed the structures, r²SCAN+rVV10 converged them, and any other method is a single point on those. Where 17 saddles from the same search were set against experiments, mostly for small molecules on silicon and metals, r²SCAN+rVV10's energy from the gas was off by 0.38 eV on average (70% of their mean size), and too low in 16. Against seven measured activation energies of eliminations from silanes, halodisilanes and germanes in the gas, r²SCAN+rVV10 with zero-point terms was off by 0.18 eV on average (8%), and missed our mark on the changes between like reactions (0.28 eV off, or about 100% of their mean size). On those molecules ωB97M-V (7%) and CCSD(T) (5%) met our marks. The highest step of one atom's removal didn't predict the measured activation energies of eight whole etches of Si and SiO₂, and missed our mark. Three of those, all by halogens or their atoms, had a stage for which no path to a stable product was found, and the other five were off by 0.8 eV on average (about 80%). These checks, and any counts of repeated searches, are from calculations in our DFT code, another code. The quickest 26 of 28 steps that were searched afresh in both codes had the same sort of outcome, though in one a search found only a part of the path. Their r²SCAN+rVV10 barriers and other energies differed by a mean 0.018 eV (under 2%), and by at most 0.05 eV but for two reaction energies (0.13 and 0.28 eV), whose searches probably found different products. The other 2 weren't compared. RPBE has no dispersion term, so can put a state that dispersion binds, as it does a large adsorbed molecule, far too high. The methods' agreement is therefore also counted without it. A value “on a cluster” is a hybrid's on the slab, corrected to the named method on a cluster that is cut from it, and so isn't independent of that hybrid's."], "members": [{"member": "to *Si (a back bond)", "r²SCAN+rVV10": -0.91, "HSE06-D3(BJ)": -0.65, "rev-vdW-DF2": -0.74, "RPBE": -0.33, "ωB97M-V on a cluster": -0.88}, {"member": "to *SiF (a dimer bond)", "r²SCAN+rVV10": -1.77, "HSE06-D3(BJ)": -1.5, "rev-vdW-DF2": -1.55, "RPBE": -1.05, "ωB97M-V on a cluster": -1.74}], "agreement": {"margin": 0.03, "all methods but RPBE and ωB97M-V on a cluster": {"on_each_member's_sign": {"agree": 2, "disagree": 0}, "on_each_pair's_order": {"agree": 1, "disagree": 0}}, "all methods": {"on_each_member's_sign": {"agree": 2, "disagree": 0}, "on_each_pair's_order": {"agree": 1, "disagree": 0}}, "HSE06-D3(BJ) against r²SCAN+rVV10": {"on_each_member's_sign": {"agree": 2, "disagree": 0}, "on_each_pair's_order": {"agree": 1, "disagree": 0}, "mean_difference": 0.265, "mean_absolute_difference_as_percent_of_the_mean_size": 19.8, "mean_absolute_difference_in_changes_between_members_as_percent_of_their_mean_size": 1.2}, "rev-vdW-DF2 against r²SCAN+rVV10": {"on_each_member's_sign": {"agree": 2, "disagree": 0}, "on_each_pair's_order": {"agree": 1, "disagree": 0}, "mean_difference": 0.195, "mean_absolute_difference_as_percent_of_the_mean_size": 14.6, "mean_absolute_difference_in_changes_between_members_as_percent_of_their_mean_size": 5.8}, "RPBE against r²SCAN+rVV10": {"on_each_member's_sign": {"agree": 2, "disagree": 0}, "on_each_pair's_order": {"agree": 1, "disagree": 0}, "mean_difference": 0.65, "mean_absolute_difference_as_percent_of_the_mean_size": 48.5, "mean_absolute_difference_in_changes_between_members_as_percent_of_their_mean_size": 16.3}, "ωB97M-V on a cluster against r²SCAN+rVV10": {"on_each_member's_sign": {"agree": 2, "disagree": 0}, "on_each_pair's_order": {"agree": 1, "disagree": 0}, "mean_difference": 0.03, "mean_absolute_difference_as_percent_of_the_mean_size": 2.2, "mean_absolute_difference_in_changes_between_members_as_percent_of_their_mean_size": 0.0}}}]}